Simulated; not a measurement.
{"formula": "TeO2", "space_group": "P4_12_12", "property": "a dopant's or impurity's charge states, levels and formation energy", "of": {"defect": "Cr on Te's site"}, "series": ["Guests on Te's site in TeO2 (P4_12_12)", "Cr on Te's site in different crystals"], "results": {"r²SCAN": {"method": {"name": "r²SCAN supercell at one k-point, searched from several starting structures in PBEsol, corrected for its size, and set against HSE06's band edges, with the energies of the states that are stable or nearly so from a larger supercell of 96 atoms", "program": "VASP 6.6.1 for the supercells and the alignment of the band edges, and our DFT code for the host's permittivities, gap in HSE06 and competing phases, with our own scripts for the search, the relaxations and the size correction", "known_error": "As it's run here, against 45 measured levels of 3d metals on a site (19 in Si or Ge), this method was 0.21 eV off on average, or 17% of the gap (101% at worst), and mostly too high, where guessing mid-gap is 24% off. Any that it didn't find in the gap (8) count as at its edge. That missed our pass mark, since it often mistook the change from one guest to another. As it's run here, 30 levels of 3d metals were 0.19 eV from measured ones on average, or 22% of their mean depth, and mostly too high. Any that it didn't find in the gap (1) count as at its edge. The tests of the method as it's run here weren't blind: the calculation, and our rules for which values count, were refined after results on those cases had been seen, though nothing was fitted to them. With earlier builds and no larger supercell, a blind test passed our mark on 28 levels of Ti to Cu, nearly all in tetrahedral semiconductors, whose depths were 0.18 eV from measured ones on average (21% of the mean depth), though both in gaps of over 3.5 eV were 0.8 eV too high. Formation energies were checked only for 8 interstitial 3d metals in Si, and were 0.43 eV (16%) from measured ones on average, and mostly too low.", "formation_energies": "They are VASP's, all lowered by 0.07 eV, which is our DFT code's difference from it on single points at a charge of −1, each with its own elements. That is because VASP's PAW files here are lighter."}, "values": {"host_band_gap_in_HSE06_eV": 4.17, "stable_charges": [2, 0, -1, -2], "further_charges_may_be_stable": true, "transition_levels": [{"charges": "+2/0", "above_valence_band_eV": 1.48, "below_conduction_band_eV": 2.68}, {"charges": "0/-1", "above_valence_band_eV": 1.75, "below_conduction_band_eV": 2.42}, {"charges": "-1/-2", "above_valence_band_eV": 3.26, "below_conduction_band_eV": 0.9}], "formation_energy_with_fermi_level_at_valence_band_top_eV": {"+2": -0.81, "+1": 0.71, "0": 2.15, "-1": 3.9, "-2": 7.16}, "formation_energy_with_fermi_level_in_mid_gap_eV": 1.82, "growth_for_these_energies": {"favours_the_defect": "most", "chemical_potentials_from_elements_at_0_K_eV": {"Cr": -4.75, "Te": -0.97}, "in_equilibrium_with": ["solid Cr₂TeO₆"]}, "unpaired_electrons": {"+2": 0, "0": 2, "-1": 3, "-2": 4}, "capture_of_a_carrier": {"charge_before": 0, "captures": "electron", "zero_phonon_line_eV": 2.42, "relaxation_energy_eV": 1.26, "mean_phonon_energy_meV": 73, "huang_rhys_factor": 17.2, "classical_barrier_to_nonradiative_capture_eV": 0.26, "emission_peak_if_radiative_eV": 1.15, "emission_width_at_300_K_eV": 0.76}}, "bader_charges": {"method": "Bader's partition of r²SCAN's density in our DFT code, on VASP's structures and spins, in units of e. They are usually much smaller than formal charges.", "by_the_cell's_charge": {"+2": {"guest": 2.2, "atom_that_it_replaces": 2.48, "nearest_neighbours": [{"element": "O", "count": 4, "mean_charge": -0.9, "in_the_perfect_crystal": -1.24}]}, "0": {"guest": 2.01, "atom_that_it_replaces": 2.48, "nearest_neighbours": [{"element": "O", "count": 4, "mean_charge": -1.13, "in_the_perfect_crystal": -1.24}]}, "−1": {"guest": 1.84, "atom_that_it_replaces": 2.48, "nearest_neighbours": [{"element": "O", "count": 4, "mean_charge": -1.22, "in_the_perfect_crystal": -1.24}]}, "−2": {"guest": 1.47, "atom_that_it_replaces": 2.48, "nearest_neighbours": [{"element": "O", "count": 4, "mean_charge": -1.26, "in_the_perfect_crystal": -1.24}]}}}, "second_code": {"method": "Our DFT code repeated the stable states in r²SCAN as single points on VASP's structures and spins, with its own PAW files and its own energies of the elements. It then searched each for a lower electronic state, with the spin free and the atoms held. The structures, the band edges, any change in a larger supercell and any hydrogen-like estimate are taken from the first calculation, so those aren't checked.", "levels_above_valence_band": {"(+2/0)": {"VASP_eV": 1.48, "difference_as_percent_of_the_gap": 1.0}, "(0/−1)": {"VASP_eV": 1.75, "dft_eV": 1.77, "difference_as_percent_of_the_gap": 0.5}, "(−1/−2)": {"VASP_eV": 3.26, "dft_eV": 3.3, "difference_as_percent_of_the_gap": 0.9}}, "formation_energy_from_the_elements_in_mid_gap": {"VASP_eV": -1.89, "dft_eV": -1.97, "difference_as_percent": -3.9}, "search_by_charge": {"+2": "It found no state more than 0.05 eV lower.", "0": "It found no state more than 0.05 eV lower.", "−1": "It found no state more than 0.05 eV lower.", "−2": "It found no state more than 0.05 eV lower."}}}, "HSE06": {"method": {"name": "HSE06 supercell at one k-point, with the atoms relaxed from where r²SCAN left them after a search in PBEsol, and corrected for its size, with r²SCAN's changes of energy in a larger supercell of 96 atoms", "program": "Our DFT code, after the semilocal runs in VASP 6.6.1, with our own scripts for the search, the relaxations and the size correction", "known_error": "As it's run here, against 45 measured levels of 3d metals on a site (19 in Si or Ge), this method was 0.18 eV off on average, or 16% of the gap (101% at worst), where guessing mid-gap is 24% off. Any that it didn't find in the gap (7) count as at its edge. That missed our pass mark, since it often mistook the change from one guest to another. As it's run here, 30 levels of 3d metals were 0.18 eV from measured ones on average, or 21% of their mean depth. Any that it didn't find in the gap (5) count as at its edge. The tests of the method as it's run here weren't blind: the calculation, and our rules for which values count, were refined after results on those cases had been seen, though nothing was fitted to them."}, "values": {"host_band_gap_eV": 4.2, "stable_charges": [2, 0, -1, -2], "further_charges_may_be_stable": true, "transition_levels": [{"charges": "+2/0", "above_valence_band_eV": 0.98, "below_conduction_band_eV": 3.21}, {"charges": "0/-1", "above_valence_band_eV": 1.29, "below_conduction_band_eV": 2.91}, {"charges": "-1/-2", "above_valence_band_eV": 2.85, "below_conduction_band_eV": 1.35}], "capture_of_a_carrier": {"charge_before": -2, "captures": "hole", "zero_phonon_line_eV": 2.85, "relaxation_energy_eV": 1.36, "mean_phonon_energy_meV": 57, "huang_rhys_factor": 23.7, "classical_barrier_to_nonradiative_capture_eV": 0.41, "emission_peak_if_radiative_eV": 1.49, "emission_width_at_300_K_eV": 0.73}}}, "DD-RSH-CAM": {"method": {"name": "DD-RSH-CAM supercell at one k-point, with the atoms relaxed from where r²SCAN left them after a search in PBEsol, and corrected for its size, with r²SCAN's changes of energy in a larger supercell of 96 atoms", "program": "Our DFT code, after the semilocal runs in VASP 6.6.1, with our own scripts for the search, the relaxations and the size correction", "known_error": "As it's run here, against 42 measured levels of 3d metals on a site (19 in Si or Ge), this method was 0.23 eV off on average, or 19% of the gap (89% at worst), where guessing mid-gap is 24% off. Any that it didn't find in the gap (7) count as at its edge. That missed our pass mark, since it often mistook the change from one guest to another. It gave no value for 3 more. As it's run here, 27 levels of 3d metals were 0.44 eV from measured ones on average, or 51% of their mean depth. We count that as a miss. Any that it didn't find in the gap (7) count as at its edge. It gave no value for 3 more, which may be the harder ones. The tests of the method as it's run here weren't blind: the calculation, and our rules for which values count, were refined after results on those cases had been seen, though nothing was fitted to them."}, "values": {"host_band_gap_eV": 4.97, "stable_charges": [2, 0, -1, -2], "further_charges_may_be_stable": true, "transition_levels": [{"charges": "+2/0", "above_valence_band_eV": 0.56, "below_conduction_band_eV": 4.41}, {"charges": "0/-1", "above_valence_band_eV": 0.88, "below_conduction_band_eV": 4.09}, {"charges": "-1/-2", "above_valence_band_eV": 3.12, "below_conduction_band_eV": 1.85}], "capture_of_a_carrier": {"charge_before": -2, "captures": "hole", "zero_phonon_line_eV": 3.12, "relaxation_energy_eV": 1.53, "mean_phonon_energy_meV": 63, "huang_rhys_factor": 24.5, "classical_barrier_to_nonradiative_capture_eV": 0.41, "emission_peak_if_radiative_eV": 1.59, "emission_width_at_300_K_eV": 0.8}}}}, "formation_energy_from_the_elements_in_mid_gap": {"about": "The guest comes from its element at 0 K, and any atom that it replaces returns to its own, so no compound limits their chemical potentials. The Fermi level is in the middle of HSE06's gap, and each method has its own lowest charge there. The elements have r²SCAN's structures and magnetic orders in each method, but for weak moments and moves worth under 0.05 eV, and any change that r²SCAN found in a larger supercell is added in each. Unless it's noted otherwise, the r²SCAN and rev-vdW-DF2 values are VASP's, shifted by our DFT code's difference from it on single points in r²SCAN. The HSE06 value comes from the same code and supercells as its levels, with no dispersion forces. The rev-vdW-DF2 value comes from single points in VASP on r²SCAN's structures and spins, at each charge within 0.5 eV of the lowest in r²SCAN. HSE06's and rev-vdW-DF2's formation energies haven't been checked against measurements. The charge in mid-gap is −1 in r²SCAN, −1 in HSE06, 0 in rev-vdW-DF2. HSE06's value rests on elemental Cr, and a hybrid is poorly suited to a magnetic metal.", "r²SCAN": {"program": "VASP, shifted towards our DFT code", "charge": -1, "energy_eV": -1.97}, "HSE06": {"program": "our DFT code", "charge": -1, "energy_eV": -2.29, "by_charge_with_fermi_level_at_valence_band_top_eV": {"+2": -3.44, "0": -1.48, "−1": -0.2, "−2": 2.65}}, "rev-vdW-DF2": {"program": "VASP, shifted towards our DFT code", "charge": 0, "energy_eV": -1.3}, "agreement": {"on_the_sign": "they agree", "spread_eV": 0.99, "spread_as_percent_of_the_mean_size": 53}}, "explaining_quantities": {"about": "These are for the first supercell, and the charges that came out stable, except those whose energy is only an estimate. Each functional relaxes from the last one's structure, and stops once it's predicted to gain under 8 meV more (16 in r²SCAN, after its first step), so distances may be a few hundredths of an Å off its own minimum, or still the last one's. One k-point can split bonds that should be equal, by as much as 6% for a soft centre in a narrow gap, and so a splitting of that size doesn't show a real distortion. A guest's move off its site may be false too. Orbitals are Kohn–Sham ones at the supercell's one k-point, which misses the band edges, and count from that functional's own valence-band top with no correction for the cell's charge, so they aren't transition levels. The nearest atoms needn't all be bonded.", "host_band_edges_on_r²SCAN's_structure_with_the_mean_potentials_aligned": {"r²SCAN": {"valence_band_top_eV": 0.0, "conduction_band_bottom_eV": 3.41}, "HSE06": {"valence_band_top_eV": -0.56, "conduction_band_bottom_eV": 3.61}}, "host_static_permittivity_in_r²SCAN_principal_values": [19.5, 19.5, 24.2], "r²SCAN": {"moments_and_shares": "within VASP's atomic spheres", "nearest_atoms_of_the_replaced_atom_Å": {"O": [1.88, 1.88, 2.12, 2.12]}, "by_charge": {"+2": {"nearest_atoms_Å": {"O": [1.56, 1.65, 1.65, 1.76]}, "guest_off_its_site_Å": 0.44, "largest_move_of_a_host_atom_Å": 1.9, "the_cell's_moment_μB": 0, "highest_filled_orbital": {"eV": 0.08, "percent_on_the_guest": 0}, "lowest_empty_orbital": {"eV": 1.98, "percent_on_the_guest": 65}}, "0": {"nearest_atoms_Å": {"O": [1.66, 1.78, 1.86, 1.88]}, "guest_off_its_site_Å": 0.36, "largest_move_of_a_host_atom_Å": 0.47, "the_cell's_moment_μB": 2, "moment_on_the_guest_μB": 1.78, "highest_filled_orbital": {"eV": 0.6, "percent_on_the_guest": 57}, "lowest_empty_orbital": {"eV": 1.63, "percent_on_the_guest": 71}}, "-1": {"nearest_atoms_Å": {"O": [1.81, 1.82, 1.97, 1.97]}, "guest_off_its_site_Å": 0.26, "largest_move_of_a_host_atom_Å": 0.22, "the_cell's_moment_μB": 3, "moment_on_the_guest_μB": 2.58, "highest_filled_orbital": {"eV": 0.86, "percent_on_the_guest": 65}, "lowest_empty_orbital": {"eV": 2.99, "percent_on_the_guest": 70}}, "-2": {"nearest_atoms_Å": {"O": [1.96, 1.97, 2.01, 2.01]}, "guest_off_its_site_Å": 0.42, "largest_move_of_a_host_atom_Å": 0.38, "the_cell's_moment_μB": 4, "moment_on_the_guest_μB": 3.27, "highest_filled_orbital": {"eV": 2.27, "percent_on_the_guest": 81}, "lowest_empty_orbital": {"eV": 3.36, "percent_on_the_guest": 2}}}}, "HSE06": {"moments_and_shares": "Hirshfeld's and Voronoi's, in our DFT code", "nearest_atoms_of_the_replaced_atom_Å": {"O": [1.87, 1.87, 2.11, 2.11]}, "by_charge": {"+2": {"nearest_atoms_Å": {"O": [1.62, 1.63, 1.76]}, "guest_off_its_site_Å": 0.44, "largest_move_of_a_host_atom_Å": 1.91, "the_cell's_moment_μB": 0, "highest_filled_orbital": {"eV": 0.03, "percent_on_the_guest": 0}, "lowest_empty_orbital": {"eV": 3.03, "percent_on_the_guest": 53}}, "0": {"nearest_atoms_Å": {"O": [1.65, 1.77, 1.86, 1.88]}, "guest_off_its_site_Å": 0.36, "largest_move_of_a_host_atom_Å": 0.47, "the_cell's_moment_μB": 2, "moment_on_the_guest_μB": 1.88, "highest_filled_orbital": {"eV": 0.08, "percent_on_the_guest": 15}, "lowest_empty_orbital": {"eV": 2.7, "percent_on_the_guest": 62}}, "-1": {"nearest_atoms_Å": {"O": [1.82, 1.82, 1.96, 1.96]}, "guest_off_its_site_Å": 0.25, "largest_move_of_a_host_atom_Å": 0.21, "the_cell's_moment_μB": 3, "moment_on_the_guest_μB": 2.76, "highest_filled_orbital": {"eV": 0.21, "percent_on_the_guest": 22}, "lowest_empty_orbital": {"eV": 3.96, "percent_on_the_guest": 56}}, "-2": {"nearest_atoms_Å": {"O": [2.0, 2.0, 2.03, 2.03]}, "guest_off_its_site_Å": 0.36, "largest_move_of_a_host_atom_Å": 0.4, "the_cell's_moment_μB": 4, "moment_on_the_guest_μB": 3.67, "highest_filled_orbital": {"eV": 1.45, "percent_on_the_guest": 70}, "lowest_empty_orbital": {"eV": 4.16, "percent_on_the_guest": 0}}}}, "DD-RSH-CAM": {"moments_and_shares": "Hirshfeld's and Voronoi's, in our DFT code", "nearest_atoms_of_the_replaced_atom_Å": {"O": [1.85, 1.85, 2.09, 2.09]}, "by_charge": {"+2": {"nearest_atoms_Å": {"O": [1.6, 1.6, 1.74]}, "guest_off_its_site_Å": 0.48, "largest_move_of_a_host_atom_Å": 1.95, "the_cell's_moment_μB": 0, "highest_filled_orbital": {"eV": 0.02, "percent_on_the_guest": 0}, "lowest_empty_orbital": {"eV": 4.0, "percent_on_the_guest": 50}}, "0": {"nearest_atoms_Å": {"O": [1.64, 1.76, 1.84, 1.85]}, "guest_off_its_site_Å": 0.38, "largest_move_of_a_host_atom_Å": 0.49, "the_cell's_moment_μB": 2, "moment_on_the_guest_μB": 1.93, "highest_filled_orbital": {"eV": -0.12, "percent_on_the_guest": 1}, "lowest_empty_orbital": {"eV": 3.69, "percent_on_the_guest": 61}}, "-1": {"nearest_atoms_Å": {"O": [1.82, 1.82, 1.95, 1.95]}, "guest_off_its_site_Å": 0.22, "largest_move_of_a_host_atom_Å": 0.23, "the_cell's_moment_μB": 3, "moment_on_the_guest_μB": 2.81, "highest_filled_orbital": {"eV": -0.12, "percent_on_the_guest": 3}, "lowest_empty_orbital": {"eV": 4.96, "percent_on_the_guest": 44}}, "-2": {"nearest_atoms_Å": {"O": [2.0, 2.0, 2.03, 2.03]}, "guest_off_its_site_Å": 0.28, "largest_move_of_a_host_atom_Å": 0.39, "the_cell's_moment_μB": 4, "moment_on_the_guest_μB": 3.73, "highest_filled_orbital": {"eV": 0.64, "percent_on_the_guest": 54}, "lowest_empty_orbital": {"eV": 4.98, "percent_on_the_guest": 0}}}}}, "structure": {"host": {"relaxed_in": "r²SCAN", "relaxed_by": "our DFT code", "cell": {"a": 4.844, "c": 7.703}, "sites": [["Te", "4a", 0.0299, 0.0299, 0], ["O", "8b", 0.1388, 0.2619, 0.1841]], "starting_structure": "a measured one from the Crystallography Open Database"}, "defect_in_r²SCAN": {"supercell_vectors_Å": [[-9.689, 0.0, 0.0], [0.0, -9.689, 0.0], [-4.844, -4.844, 7.703]], "the_16_nearest_atoms_from_the_guest_by_charge_Å": {"+2": [["O", -0.3, -1.5, 0.29], ["O", 1.14, 0.07, -1.18], ["O", 0.57, 0.66, 1.4], ["O", -1.37, 0.97, -0.53], ["O", -0.91, -1.82, -2.39], ["O", -1.64, -1.16, 2.72], ["Te", 2.48, 1.83, -1.8], ["O", 1.63, 3.12, 0.63], ["Te", -2.6, 1.82, -1.74], ["Te", 2.2, 2.09, 2.09], ["O", 3.52, 1.2, -0.37], ["O", -0.88, 2.99, -2.2], ["O", -3.34, -1.74, 0.63], ["Te", -0.19, -0.82, -3.77], ["Te", -2.73, 1.94, 2.03], ["O", -3.76, 0.17, -1.31]], "0": [["O", 0.36, 0.94, 1.32], ["O", 0.91, 0.34, -1.49], ["O", -1.54, 0.85, -0.6], ["O", 1.03, -1.52, 0.41], ["O", -1.65, -1.04, 2.31], ["O", -1.0, -1.74, -2.53], ["Te", 2.16, 1.85, -1.99], ["Te", 2.02, 2.27, 1.88], ["O", 3.32, 1.33, -0.58], ["Te", 1.77, -2.63, 1.77], ["O", 1.41, 3.33, 0.45], ["Te", -2.59, 1.7, -1.95], ["Te", -0.54, -0.54, 3.76], ["O", -3.51, -1.59, 0.39], ["O", -1.56, -3.56, -0.57], ["Te", -0.46, -0.56, -3.88]], "-1": [["O", 0.39, 0.97, 1.48], ["O", 0.95, 0.39, -1.49], ["O", -1.49, 1.19, -0.49], ["O", 1.21, -1.47, 0.48], ["O", -1.59, -0.97, 2.38], ["O", -0.96, -1.62, -2.41], ["Te", 1.9, 2.18, 1.92], ["Te", 2.18, 1.88, -1.94], ["O", 3.34, 1.37, -0.52], ["O", 1.39, 3.35, 0.51], ["Te", 1.87, -2.56, 1.85], ["Te", -2.55, 1.86, -1.87], ["O", -3.43, -1.49, 0.47], ["O", -1.5, -3.44, -0.49], ["Te", -0.46, -0.48, 3.82], ["Te", -0.47, -0.47, -3.84]], "-2": [["O", 0.17, 0.8, 1.78], ["O", 0.81, 0.15, -1.79], ["O", -1.5, 1.24, -0.48], ["O", 1.19, -1.55, 0.48], ["Te", 1.98, 1.65, -2.0], ["Te", 1.68, 1.97, 1.99], ["O", -1.77, -1.12, 2.51], ["O", -1.08, -1.81, -2.53], ["O", 1.15, 3.14, 0.57], ["O", 3.15, 1.11, -0.59], ["Te", -2.63, 1.78, -1.86], ["Te", 1.78, -2.65, 1.84], ["O", -3.51, -1.59, 0.51], ["O", -1.57, -3.55, -0.52], ["Te", -0.58, -0.59, -3.89], ["Te", -0.56, -0.61, 3.89]]}}}, "notes": {"on all the methods": ["Charges from +2 to −2 were calculated, in a supercell of 48 atoms whose images lie 9.7 Å apart. There, at one mean-value k-point, away from Γ, VASP relaxed 82 defect structures with PBEsol, and then, with r²SCAN, the best at each charge that the defect held. A relaxation stops, often at its first step in the second functional, once it is predicted to gain under 4 meV more in the first or 8 meV in the second (16 after its first step), and that gain is counted. One that runs out of steps may have up to 50 meV left. The size correction (after Kumagai and Oba) uses a static permittivity of 19 to 24 by axis. Of the structures in PBEsol, 36 began from random distortions, at charges of +2, +1, 0, −1 and −2. Where PBEsol left other forms near the best there, the lowest few were relaxed in r²SCAN too. Last, at +1, 16 in PBEsol began with two of the host's O atoms joined. That stage, with its finds carried to nearby charges, lowered the first supercell's own state by 0.42 eV at +2. Since the first supercell's size can decide between close structures, one more of them, at a charge of −1, was relaxed in r²SCAN in a larger one too. No clearly lower state came of that.", "Only the nearest neighbours are listed, so longer bonds may be left out.", "Every value leaves out spin–orbit coupling, which in r²SCAN narrows the host's gap by 0.09 eV (3%).", "The host was relaxed with its symmetry kept. On a coarser k-mesh that both codes took, VASP's gap with the supercell's PAW files differs from our DFT code's in HSE06 by +0.014 eV (+0.3%), and in DD-RSH-CAM by −0.061 eV (−1.2%). The conduction-band bottom is set by our DFT code's gap, so depths below it from VASP's cells would change by as much against VASP's own.", "DD-RSH-CAM's share of exact exchange comes from the electronic permittivity in r²SCAN, and wasn't made self-consistent. Fitted to the screening in the random-phase approximation on r²SCAN's bands, its inverse range is 1.34 Å⁻¹.", "The search can still miss a lower structure. In 91 settled defects of a random sample, twelve further random starting structures at each charge that they held lowered the least energy at some Fermi level by over 0.1 eV in 11, in r²SCAN's first supercell. The median of those falls was 0.4 eV (17% of the gap), and the largest 1.9 eV. Counting unstable charges too, 27 of 424 states fell by over 0.1 eV. This record's values include no such further random structures.", "At a charge of +2, the stage with random starts replaced the search's earlier state, for a gain of under 0.5 eV. That earlier state didn't go on to any larger supercell or hybrid, where it could be the lower. ", "To scale any error here, 0.1 eV is 2.4% of this crystal's gap in HSE06. The tests and other runs of ours that the methods' notes cite mostly used earlier builds of the programs."], "on r²SCAN": ["Aligned by the mean electrostatic potential, HSE06's valence-band top lies 0.56 eV below r²SCAN's, and its conduction-band bottom 0.20 eV above r²SCAN's, whose gap is 3.41 eV with the supercell's settings. Unless it is said below, a deep level stays put while those edges move, so its depth changes by that edge's shift.", "With r²SCAN, VASP also relaxed the states that are stable or nearly so in a larger supercell, of 96 atoms whose images lie 12.4 Å apart, and corrected them likewise. That changed their energies by +0.02 eV at +2, −0.05 eV at +1, −0.04 eV at 0, +0.01 eV at −1 and +0.05 eV at −2. The results include those changes, while the structures and the relaxation that follows a capture are the first cell's. Any other charge takes the change of the nearest one that was repeated. Counting from the valence-band top, the first cell alone gave (+2/0) at 1.51 eV; (0/−1) at 1.70 eV; (−1/−2) at 3.22 eV.", "The level (+2/0) takes more than one electron at once, but there the charge +1 lies 0.05 eV higher, so near that a negative U isn't shown.", "At a charge of +2, it has 4 O at 1.56 to 1.76 Å, where Te had 4 O at 1.88 to 2.13 Å, and lies 0.4 Å off the site, and one O atom has moved 1.9 Å off its site. At a charge of 0, with two unpaired electrons and 91% of the atoms' spin on one Cr, it has 4 O at 1.66 to 1.88 Å, where Te had 4 O at 1.88 to 2.13 Å, and lies 0.4 Å off the site. At a charge of −1, with three unpaired electrons and 96% of the atoms' spin on one Cr, it has 4 O at 1.81 to 1.97 Å, where Te had 4 O at 1.88 to 2.13 Å, and lies 0.3 Å off the site. At a charge of −2, with four unpaired electrons and 96% of the atoms' spin on one Cr, it has 4 O at 1.96 to 2.01 Å, where Te had 4 O at 1.88 to 2.13 Å, and lies 0.4 Å off the site.", "At a charge of 0 the defect can capture an electron from the conduction-band bottom, which frees 2.42 eV. The atoms then move, by 3.6 amu^½ Å in mass-weighted distance, and give 1.26 eV to phonons, so the emission peaks at 1.15 eV. Of that relaxation, 0.39 eV is the correction for the cell's size, mostly for the ions' polarisation beyond it. The motion and its forces are only those within the cell. By the forces that set off that motion, the phonons' mean energy is 73 meV, and so the Huang–Rhys factor is 17. That makes the band 0.72 eV wide at half its height in the cold, and 0.76 eV at 300 K. The two states' parabolas cross 0.26 eV up, which is the classical barrier to capture without light. Any error in HSE06's gap passes into these energies. Stiff modes rule the phonons' mean energy, so the Huang–Rhys factor is a lower bound. This isn't the light of a transition within Cr's own d or f shells, which wasn't calculated. The electron is taken from its band's edge, though by this method it first traps itself in this crystal, by 0.48 eV, which would lower the zero-phonon line by as much. In our tests of an earlier version of this method in GaN, emission peaks were 0.15 to 0.9 eV too low, or 4 to 26% of its gap.", "At a charge of 0 and −2 at least one starting structure didn't settle, or moved atoms too far out for this cell, and is left out. Where Cr has a partly filled d or f shell, its levels are less sure, since r²SCAN misplaces such a shell.", "O₂ is taken as no richer than at 1000 K and 1 bar, and all else is at 0 K. With the Fermi level less than 0.41 eV above the valence-band top, or less than 0.59 eV below the conduction-band bottom, its energy is below zero, so it would form until it had pushed the Fermi level back.", "HSE06 often makes so wide a gap too narrow, by a few tenths of an eV or, in the widest, by over 2 eV, so levels may lie further from one edge or both than is given, and one just inside the true gap may be missed. The edges' error also passes into the formation energies of charged states, and of those with a shallow or localised carrier.", "The chemical potentials rest on energies at 0 K in r²SCAN, by our DFT code, of the elements, the host and any competing phases, each relaxed within its symmetry and searched for lower magnetic states in small cells. Those phases were picked from lists of known and predicted crystals by earlier calculations and learned potentials' estimates, so one may have been missed. Unmeasured cells that seem to be only the host with a little of the guest weren't counted.", "The formation energy depends only on the difference between the two chemical potentials, and other pairs may give the same."], "on HSE06": ["Our DFT code then relaxed the perfect cell and five of the defect's structures in HSE06, on the same lattice. The perfect cell's atoms moved by up to 0.02 Å, which gained 0.09 eV, and the defect's structures were given the same moves beforehand. The valence-band top and the gap of 4.20 eV are HSE06's by our DFT code for the crystal's own cell, whose atoms were relaxed likewise, but on a k-mesh and with its symmetry kept. That widened the gap by 0.03 eV.", "At each structure's end our DFT code searched for a lower electronic state, with the net spin free. The atoms were held in that search, so it can miss a state that is lower only once they have moved. For the states that count it found none more than 0.03 eV lower.", "With r²SCAN, VASP also relaxed the states that are stable or nearly so in a larger supercell, of 96 atoms whose images lie 12.4 Å apart, and corrected them likewise. That changed their energies by +0.02 eV at +2, −0.05 eV at +1, −0.04 eV at 0, +0.01 eV at −1 and +0.05 eV at −2. HSE06 wasn't run in that cell, and its energies at those charges are given the same changes. Any other charge takes the change of the nearest one that was repeated.", "As the Fermi level rises through the gap, the defect's charge goes from +2 to 0, then −1, then −2. (+2/0) lies 0.98 eV above the valence-band top and 3.21 eV below the conduction-band bottom. It takes more than one electron at once, but there the charge +1 lies 0.03 eV higher, so near that a negative U isn't shown. (0/−1) lies 1.29 eV above the valence-band top and 2.91 eV below the conduction-band bottom. (−1/−2) lies 2.85 eV above the valence-band top and 1.35 eV below the conduction-band bottom.", "Counting from the valence-band top, the study from r²SCAN's energies, in HSE06's gap of 4.17 eV on r²SCAN's structure, has (+2/0) at 1.48 eV; (0/−1) at 1.75 eV; (−1/−2) at 3.26 eV.", "At a charge of 0, with two unpaired electrons and 89% of the atoms' spin on one Cr, it has 4 O at 1.65 to 1.88 Å, where Te had 4 O at 1.87 to 2.12 Å, and lies 0.4 Å off the site. At a charge of −1, with three unpaired electrons and 92% of the atoms' spin on one Cr, it has 4 O at 1.82 to 1.96 Å, where Te had 4 O at 1.87 to 2.12 Å, and lies 0.3 Å off the site. At a charge of −2, with four unpaired electrons and 92% of the atoms' spin on one Cr, it has 4 O at 2.00 to 2.03 Å, where Te had 4 O at 1.87 to 2.12 Å, and lies 0.4 Å off the site.", "The defect's own relaxation in HSE06 gained 0.09 eV at +2, 0.03 eV at +1, 0.01 eV at 0, 0.02 eV at −1 and 0.05 eV at −2.", "At a charge of −2 the defect can capture a hole from the valence-band top, which frees 2.85 eV. The atoms then move, by 4.2 amu^½ Å in mass-weighted distance, and give 1.36 eV to phonons, so the emission peaks at 1.49 eV. Of that relaxation, 0.23 eV is the correction for the cell's size, mostly for the ions' polarisation beyond it. The motion and its forces are only those within the cell. By the forces that set off that motion, the phonons' mean energy is 57 meV, and so the Huang–Rhys factor is 24. That makes the band 0.66 eV wide at half its height in the cold, and 0.73 eV at 300 K. The two states' parabolas cross 0.41 eV up, which is the classical barrier to capture without light. Any error in HSE06's gap passes into these energies. Stiff modes rule the phonons' mean energy, so the Huang–Rhys factor is a lower bound. This isn't the light of a transition within Cr's own d or f shells, which wasn't calculated. This hybrid's light, as it's calculated here, wasn't checked against measurement.", "At a charge of 0 and −2 at least one starting structure didn't settle, or moved atoms too far out for this cell, and is left out. Where Cr has a partly filled d or f shell, its levels are less sure, since its starting structures and spins come from semilocal functionals, and a hybrid too can misplace such a shell.", "HSE06 often makes so wide a gap too narrow, by a few tenths of an eV or, in the widest, by over 2 eV, so levels may lie further from one edge or both than is given, and one just inside the true gap may be missed."], "on DD-RSH-CAM": ["Our DFT code then relaxed the perfect cell and five of the defect's structures in DD-RSH-CAM, on the same lattice. The perfect cell's atoms moved by up to 0.05 Å, which gained 0.74 eV, and the defect's structures were given the same moves beforehand. The valence-band top and the gap of 4.97 eV are DD-RSH-CAM's by our DFT code for the crystal's own cell, whose atoms were relaxed likewise, but on a k-mesh and with its symmetry kept. That widened the gap by 0.08 eV. DD-RSH-CAM's share of exact exchange falls from 100% at short range to 20% at long range, which is the inverse of the crystal's electronic permittivity, and is half way between at 0.4 Å.", "At each structure's end our DFT code searched for a lower electronic state, with the net spin free. The atoms were held in that search, so it can miss a state that is lower only once they have moved. For the states that count it found none more than 0.03 eV lower.", "With r²SCAN, VASP also relaxed the states that are stable or nearly so in a larger supercell, of 96 atoms whose images lie 12.4 Å apart, and corrected them likewise. That changed their energies by +0.02 eV at +2, −0.05 eV at +1, −0.04 eV at 0, +0.01 eV at −1 and +0.05 eV at −2. DD-RSH-CAM wasn't run in that cell, and its energies at those charges are given the same changes. Any other charge takes the change of the nearest one that was repeated.", "As the Fermi level rises through the gap, the defect's charge goes from +2 to 0, then −1, then −2. (+2/0) lies 0.56 eV above the valence-band top and 4.41 eV below the conduction-band bottom. It takes more than one electron at once, but there the charge +1 lies 0.10 eV higher, so near that a negative U isn't shown. (0/−1) lies 0.88 eV above the valence-band top and 4.09 eV below the conduction-band bottom. (−1/−2) lies 3.12 eV above the valence-band top and 1.85 eV below the conduction-band bottom.", "Counting from the valence-band top, the study from r²SCAN's energies, in HSE06's gap of 4.2 eV, has (+2/0) at 1.48 eV; (0/−1) at 1.75 eV; (−1/−2) at 3.26 eV. That puts (+2/0) 2.68 eV, (0/−1) 2.42 eV and (−1/−2) 0.90 eV below HSE06's conduction-band bottom.", "At a charge of 0, with two unpaired electrons and 91% of the atoms' spin on one Cr, it has 4 O at 1.64 to 1.85 Å, where Te had 4 O at 1.85 to 2.10 Å, and lies 0.4 Å off the site. At a charge of −1, with three unpaired electrons and 93% of the atoms' spin on one Cr, it has 4 O at 1.82 to 1.95 Å, where Te had 4 O at 1.85 to 2.10 Å. At a charge of −2, with four unpaired electrons and 93% of the atoms' spin on one Cr, it has 4 O at 2.00 to 2.03 Å, where Te had 4 O at 1.85 to 2.10 Å, and lies 0.3 Å off the site.", "The defect's own relaxation in DD-RSH-CAM gained 0.34 eV at +2, 0.07 eV at +1, 0.04 eV at 0, 0.07 eV at −1 and 0.13 eV at −2.", "At a charge of −2 the defect can capture a hole from the valence-band top, which frees 3.12 eV. The atoms then move, by 4.1 amu^½ Å in mass-weighted distance, and give 1.53 eV to phonons, so the emission peaks at 1.59 eV. Of that relaxation, 0.29 eV is the correction for the cell's size, mostly for the ions' polarisation beyond it. The motion and its forces are only those within the cell. By the forces that set off that motion, the phonons' mean energy is 63 meV, and so the Huang–Rhys factor is 24. That makes the band 0.73 eV wide at half its height in the cold, and 0.80 eV at 300 K. The two states' parabolas cross 0.41 eV up, which is the classical barrier to capture without light. Any error in DD-RSH-CAM's gap passes into these energies. Stiff modes rule the phonons' mean energy, so the Huang–Rhys factor is a lower bound. This isn't the light of a transition within Cr's own d or f shells, which wasn't calculated. This hybrid's light, as it's calculated here, wasn't checked against measurement.", "At a charge of 0 and −2 at least one starting structure didn't settle, or moved atoms too far out for this cell, and is left out. Where Cr has a partly filled d or f shell, its levels are less sure, since its starting structures and spins come from semilocal functionals, and a hybrid too can misplace such a shell.", "In our tests on oxides of Zn, Cd or main-group metals, DD-RSH-CAM's gap was usually wider than the measured one, in nine of them by 0.7 eV on average. So this gap may be too wide, and levels may lie nearer one edge or both than is given."]}, "run_times": ["HSE06 single point, with a search for lower states, in our DFT code, 2 runs (48 atoms): 151 to 304 s each on 8 vCPUs (AMD EPYC).", "HSE06 relaxation, with a search for lower states, in our DFT code, 6 runs (48 atoms): 140 to 1,886 s each on 8 vCPUs (AMD EPYC, Intel Xeon).", "HSE06 band edges of the host in our DFT code (12 atoms): 13 s on 16 vCPUs (AMD EPYC).", "HSE06 relaxation of the host's own cell in our DFT code (12 atoms): 64 s on 8 vCPUs (Intel Xeon).", "HSE06 band edges of the host in our DFT code (12 atoms): 73 s on 8 vCPUs (Intel Xeon).", "DD-RSH-CAM single point, with a search for lower states, in our DFT code, 2 runs (48 atoms): 201 to 744 s each on 8 vCPUs (AMD EPYC, Intel Xeon).", "DD-RSH-CAM relaxation, with a search for lower states, in our DFT code, 6 runs (48 atoms): 189 to 2,775 s each on 8 vCPUs (AMD EPYC, Intel Xeon).", "DD-RSH-CAM band edges of the host in our DFT code (12 atoms): 32 s on 16 vCPUs (AMD EPYC).", "DD-RSH-CAM relaxation of the host's own cell in our DFT code (12 atoms): 380 s on 8 vCPUs (Intel Xeon).", "DD-RSH-CAM band edges of the host in our DFT code (12 atoms): 66 s on 8 vCPUs (AMD EPYC).", "HSE06 single point of a reference in our DFT code, 2 runs (2 to 3 atoms): 29 to 43 s each on 8 vCPUs (AMD EPYC).", "r²SCAN single point, with a search for lower states, in our DFT code, 5 runs (48 atoms): 40 to 78 s each on 8 vCPUs (AMD EPYC, Intel Xeon).", "r²SCAN single point of a reference in our DFT code, 2 runs (2 to 3 atoms): 8 to 10 s each on 8 vCPUs (AMD EPYC)."]}